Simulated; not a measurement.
{"material": "amorphous SiO₂/largely crystalline HfO₂ with an oxide layer of 75% Al and 25% Nb", "family": "dipole layers between amorphous silica and largely crystalline hafnia", "design": {"dopant": "Nb", "codopant": "Al", "share": 75}, "added_cations_1e14_per_cm2": {"Al": 5.44, "Nb": 1.81}, "method": "Learned potentials made this structure. NEP89 quenched the two films, and PET-MAD relaxed them, and then, with every mass set to 25 u, melted the middle of the stack at 5000 K, held it at 3200 K for 4.5 ps, cooled it to 1400 K in 9 ps and then to 100 K, and relaxed it. r²SCAN at 500 eV (PAW, Γ point, dipole correction) then relaxed it for up to 12 steps, towards 0.12 eV/Å. Atoms tagged 0 stayed where the potentials put them, and those tagged 2 moved as one body. The undoped stacks' and crystalline oxides' values were calculated beforehand in the DFT code, with the same PAW files. A threshold shift is the vacuum step of a blank, which is the same stack with a layer of HfO₂, less this stack's.", "check_against_measurements": "This method missed its check: for six elements, differences between mean shifts were 0.32 V off, where 0.25 was allowed and predicting no change gives 0.44. That supports a large change's direction, and not its size. The other quantities are unchecked. Measured with Al alone, in other stacks: +40 mV for each 10¹⁴/cm² (Suarez-Segovia et al., IEEE Electron Device Letters), and +0.12 V for 0.56 nm of its oxide (Zheng et al., IEEE Transactions on Electron Devices, 2022). No measured shift was compared for Nb.", "limits": "There is no silicon channel, gate metal or fixed charge, and the layer was put at the interface by hand. The potentials have no explicit long-range electrostatics. PET-MAD's energies favour large dipoles more than r²SCAN's do, so it probably exaggerates differences between layers. The slab's free faces can set its gap. The melt's height is fixed by an assumed volume for each oxide, which the added thickness mostly repeats.", "note": "This is one small glass. Its step scatters from glass to glass by 0.6 to 1.2 V, depending on the layer, so only the mean of many is a prediction. A state's shares are as the DFT code divides it among the atoms, and another division would give other shares.", "zero_of_the_shifts": "The blank only adds HfO₂ to HfO₂, which should shift nothing, yet its vacuum step lies 0.26 ± 0.05 V from that of the stack with no layer, for an unknown cause. So the zero of these shifts is unsure by about that much, and those from the blank were mostly more negative than the measured ones.", "threshold_shift_of_all_cells_V": {"mean": 0.291, "standard_error": 0.074, "cells": 128, "mean_from_the_stack_with_no_layer": 0.556}, "r2SCAN": {"vacuum_step_hafnia_less_silica_eV": -1.253, "slab_gap_eV": 3.576, "highest_filled_state_shares": {"O": 0.95, "Si": 0.0, "Hf": 0.05, "Al": 0.0, "Nb": 0.0}, "lowest_empty_state_shares": {"O": 0.32, "Si": 0.01, "Hf": 0.06, "Al": 0.0, "Nb": 0.62}, "threshold_shift_V": -0.449, "largest_force_left_eV_per_angstrom": 0.078, "dopants": {"Al": {"effective_coordination_number": 4.15, "oxygen_bond_angstrom": 1.786, "share_of_its_oxygens_on_Si": 0.21, "share_of_its_oxygens_on_Hf": 0.79}, "Nb": {"effective_coordination_number": 4.28, "oxygen_bond_angstrom": 1.875, "share_of_its_oxygens_on_Si": 0.22, "share_of_its_oxygens_on_Hf": 0.78}}, "Si_O_Si_bridges": 44, "oxygens_on_one_Si": 8, "O_O_bonds": 0}, "structure_from_the_learned_potentials": {"cell_angstrom": [10.5, 10.5, 29.0], "elements": "O O O O O Si Si Si Si O Si Si O O O O O O O O Si Si O O Si Si O O O O Si O O Si Si O O Si O O Si Si Si Si O Si O O O O O O Si Si O O O Si O O O O O Si O O O O O Si O O Hf O Hf Hf Hf Hf O O O O O O O O O O O Hf O O O O O O O O O O O O O O Hf Hf Hf O O O O O Hf Hf Hf O O O O O Hf Hf Hf Hf Hf Hf O Hf O Hf Hf O O O O O Hf Hf O O Hf O O O O Al O O O O O O Al O O Al O Al O O Nb Nb O Al O Al", "tags": "0110100111100100111001010110001111000011111110111000011100000000001110012211112111212112212221211212122112122121212112121221222211221111212221121111111111111111111111", "positions_angstrom": [[1.5, 6.109, 8.734], [2.069, 3.159, 12.324], [1.697, 10.375, 19.915], [9.453, 1.032, 5.407], [0.83, 7.634, 12.992], [4.208, 8.184, 6.412], [9.647, 2.476, 6.202], [10.077, 8.595, 13.436], [0.771, 6.418, 11.934], [4.447, 10.019, 11.26], [8.183, 4.424, 9.559], [3.072, 6.487, 8.601], [7.533, 4.379, 8.103], [8.718, 7.772, 13.242], [8.498, 3.562, 5.788], [2.8, 2.696, 7.726], [0.126, 1.732, 11.49], [2.248, 0.502, 12.344], [6.629, 3.258, 12.202], [9.347, 2.106, 7.765], [7.524, 4.675, 6.517], [1.313, 4.08, 13.424], [7.769, 8.031, 7.846], [2.293, 1.676, 10.022], [6.704, 9.218, 7.876], [10.477, 6.428, 9.022], [3.406, 5.547, 17.203], [3.265, 4.152, 5.642], [8.193, 6.123, 6.132], [9.105, 8.671, 5.606], [1.714, 1.797, 11.521], [4.539, 1.633, 12.897], [9.232, 0.275, 9.89], [7.318, 2.138, 11.286], [9.963, 10.041, 5.918], [0.976, 9.902, 5.399], [5.645, 8.907, 6.691], [2.952, 1.328, 8.591], [6.308, 1.195, 10.491], [4.384, 7.291, 12.55], [6.36, 4.824, 11.89], [3.835, 6.267, 11.465], [9.548, 0.538, 11.465], [3.824, 0.243, 12.553], [0.205, 5.065, 12.716], [2.338, 2.895, 6.17], [8.236, 1.159, 12.173], [3.824, 6.85, 9.974], [7.299, 5.288, 10.624], [3.351, 7.867, 7.765], [0.69, 3.065, 6.037], [9.98, 10.101, 7.541], [4.397, 5.188, 6.28], [5.319, 0.04, 10.0], [5.98, 9.228, 9.336], [6.713, 5.62, 13.232], [5.934, 4.643, 6.077], [2.359, 10.478, 6.014], [3.961, 5.355, 7.848], [3.424, 9.337, 5.592], [2.252, 0.192, 7.646], [2.692, 1.472, 5.419], [4.458, 0.77, 8.854], [8.807, 7.499, 6.739], [10.143, 7.243, 7.602], [4.354, 6.725, 5.665], [0.013, 6.976, 10.586], [9.626, 5.072, 9.225], [8.236, 2.934, 10.19], [9.003, 0.622, 8.322], [7.481, 0.161, 7.892], [2.278, 5.901, 11.673], [3.956, 5.07, 23.172], [5.106, 3.319, 23.597], [8.165, 8.536, 19.446], [7.964, 1.388, 16.122], [3.227, 9.817, 15.921], [4.947, 1.956, 14.792], [10.356, 3.329, 23.601], [9.146, 10.172, 18.775], [0.963, 8.423, 18.046], [1.122, 4.913, 18.2], [2.664, 3.327, 23.548], [6.793, 1.415, 14.626], [5.427, 5.071, 21.783], [9.956, 1.044, 16.015], [6.404, 5.28, 18.044], [5.426, 8.572, 21.781], [10.353, 10.328, 23.596], [5.502, 10.286, 18.168], [7.911, 10.326, 23.546], [7.953, 8.576, 21.589], [5.427, 1.574, 21.778], [4.056, 6.861, 19.368], [2.662, 10.324, 23.544], [6.776, 10.203, 19.886], [2.436, 4.937, 14.279], [2.706, 1.579, 21.588], [1.501, 10.412, 16.608], [2.704, 8.578, 21.584], [3.784, 3.423, 19.385], [5.103, 10.323, 23.593], [5.101, 6.821, 23.596], [1.559, 6.804, 19.899], [2.495, 8.604, 19.364], [1.292, 10.329, 22.07], [2.66, 1.783, 19.491], [7.955, 5.075, 21.591], [10.352, 6.825, 23.597], [6.336, 8.234, 17.855], [7.91, 6.829, 23.547], [6.835, 1.352, 17.815], [6.545, 3.323, 22.071], [8.029, 1.513, 19.47], [1.295, 3.329, 22.073], [3.723, 9.081, 17.751], [6.87, 6.722, 19.959], [7.956, 1.578, 21.59], [7.995, 9.788, 16.254], [7.913, 3.326, 23.548], [2.851, 5.129, 19.31], [3.954, 8.572, 23.169], [9.204, 8.576, 23.174], [10.482, 6.617, 18.395], [6.541, 6.822, 22.072], [9.208, 5.075, 23.175], [2.66, 6.828, 23.54], [3.959, 1.572, 23.172], [8.173, 3.388, 16.197], [6.812, 4.692, 16.189], [6.543, 10.324, 22.071], [0.176, 8.578, 21.784], [2.866, 1.373, 15.129], [1.22, 3.262, 20.036], [10.349, 9.003, 14.966], [7.094, 3.313, 19.956], [9.208, 1.578, 23.176], [10.078, 9.543, 16.894], [0.178, 1.581, 21.785], [2.705, 5.073, 21.586], [1.29, 6.827, 22.068], [0.813, 6.516, 16.226], [5.251, 3.785, 15.402], [0.176, 5.077, 21.782], [1.687, 2.394, 17.609], [7.418, 8.116, 16.352], [4.239, 0.619, 19.294], [4.878, 0.402, 16.296], [6.241, 8.131, 14.71], [0.704, 3.142, 14.628], [4.791, 4.96, 11.515], [3.414, 7.791, 15.261], [5.638, 6.758, 18.677], [10.053, 9.805, 12.343], [4.011, 9.763, 13.865], [7.418, 6.982, 13.959], [8.926, 7.804, 17.488], [10.496, 3.68, 18.806], [9.2, 4.947, 18.842], [7.683, 6.438, 15.651], [2.473, 6.133, 15.756], [1.215, 1.828, 15.949], [9.521, 7.296, 19.959], [7.638, 4.991, 19.664], [9.519, 2.288, 18.556], [4.663, 8.12, 13.98]]}, "structure_after_r2SCAN": {"cell_angstrom": [10.5, 10.5, 29.0], "elements": "O O O O O Si Si Si Si O Si Si O O O O O O O O Si Si O O Si Si O O O O Si O O Si Si O O Si O O Si Si Si Si O Si O O O O O O Si Si O O O Si O O O O O Si O O O O O Si O O Hf O Hf Hf Hf Hf O O O O O O O O O O O Hf O O O O O O O O O O O O O O Hf Hf Hf O O O O O Hf Hf Hf O O O O O Hf Hf Hf Hf Hf Hf O Hf O Hf Hf O O O O O Hf Hf O O Hf O O O O Al O O O O O O Al O O Al O Al O O Nb Nb O Al O Al", "tags": "0110100111100100111001010110001111000011111110111000011100000000001110012211112111212112212221211212122112122121212112121221222211221111212221121111111111111111111111", "positions_angstrom": [[1.5, 6.109, 8.734], [1.983, 3.259, 12.281], [1.542, 10.624, 19.871], [9.453, 1.032, 5.407], [0.714, 7.697, 13.036], [4.208, 8.184, 6.412], [9.647, 2.476, 6.202], [9.947, 8.676, 13.411], [0.716, 6.524, 11.925], [4.442, 10.096, 11.265], [8.149, 4.484, 9.575], [3.072, 6.487, 8.601], [7.533, 4.379, 8.103], [8.588, 7.868, 13.154], [8.498, 3.562, 5.788], [2.8, 2.696, 7.726], [0.082, 1.802, 11.434], [2.191, 0.576, 12.3], [6.578, 3.314, 12.183], [9.347, 2.106, 7.765], [7.524, 4.675, 6.517], [1.197, 4.17, 13.374], [7.769, 8.031, 7.846], [2.288, 1.722, 10.006], [6.704, 9.218, 7.876], [10.482, 6.468, 9.027], [3.236, 5.741, 17.153], [3.265, 4.152, 5.642], [8.193, 6.123, 6.132], [9.105, 8.671, 5.606], [1.667, 1.882, 11.484], [4.427, 1.795, 12.816], [9.198, 0.291, 9.889], [7.294, 2.199, 11.284], [9.963, 10.041, 5.918], [0.976, 9.902, 5.399], [5.645, 8.907, 6.691], [2.952, 1.328, 8.591], [6.322, 1.229, 10.472], [4.359, 7.41, 12.528], [6.311, 4.882, 11.9], [3.8, 6.347, 11.484], [9.513, 0.604, 11.449], [3.776, 0.373, 12.504], [0.113, 5.152, 12.626], [2.338, 2.895, 6.17], [8.215, 1.229, 12.179], [3.822, 6.856, 9.97], [7.22, 5.34, 10.611], [3.351, 7.867, 7.765], [0.69, 3.065, 6.037], [9.98, 10.101, 7.541], [4.397, 5.188, 6.28], [5.334, 0.064, 9.998], [5.986, 9.24, 9.344], [6.689, 5.667, 13.248], [5.934, 4.643, 6.077], [2.359, 10.478, 6.014], [3.961, 5.355, 7.848], [3.424, 9.337, 5.592], [2.252, 0.192, 7.646], [2.692, 1.472, 5.419], [4.458, 0.77, 8.854], [8.807, 7.499, 6.739], [10.143, 7.243, 7.602], [4.354, 6.725, 5.665], [0.023, 7.099, 10.554], [9.591, 5.148, 9.281], [8.227, 3.0, 10.209], [9.003, 0.622, 8.322], [7.481, 0.161, 7.892], [2.238, 6.038, 11.715], [3.796, 5.325, 23.13], [4.946, 3.574, 23.555], [8.002, 8.768, 19.408], [7.791, 1.567, 16.055], [3.116, 10.002, 15.858], [4.792, 2.16, 14.72], [10.196, 3.584, 23.559], [8.954, 10.398, 18.702], [0.784, 8.677, 18.02], [0.944, 5.136, 18.148], [2.504, 3.581, 23.505], [6.633, 1.609, 14.555], [5.267, 5.325, 21.741], [9.787, 1.251, 16.04], [6.245, 5.499, 18.001], [5.266, 8.827, 21.738], [10.193, 10.582, 23.554], [5.351, 10.514, 18.116], [7.751, 10.581, 23.504], [7.793, 8.831, 21.547], [5.268, 1.828, 21.736], [3.894, 7.089, 19.31], [2.502, 10.578, 23.501], [6.604, 10.44, 19.846], [2.272, 5.043, 14.274], [2.546, 1.833, 21.546], [1.336, 10.56, 16.441], [2.544, 8.832, 21.542], [3.634, 3.671, 19.345], [4.944, 10.577, 23.551], [4.941, 7.075, 23.553], [1.399, 7.045, 19.853], [2.318, 8.854, 19.318], [1.132, 10.583, 22.028], [2.516, 2.029, 19.444], [7.795, 5.329, 21.549], [10.192, 7.08, 23.555], [6.158, 8.45, 17.792], [7.75, 7.084, 23.504], [6.686, 1.568, 17.757], [6.385, 3.577, 22.029], [7.85, 1.762, 19.429], [1.135, 3.584, 22.03], [3.548, 9.326, 17.707], [6.699, 6.965, 19.908], [7.796, 1.833, 21.548], [7.816, 9.982, 16.194], [7.754, 3.581, 23.506], [2.677, 5.357, 19.264], [3.794, 8.826, 23.127], [9.045, 8.83, 23.132], [10.318, 6.854, 18.358], [6.381, 7.077, 22.03], [9.048, 5.33, 23.133], [2.5, 7.082, 23.497], [3.8, 1.827, 23.13], [8.008, 3.573, 16.21], [6.661, 4.878, 16.153], [6.383, 10.578, 22.029], [0.016, 8.832, 21.742], [2.742, 1.563, 15.078], [1.09, 3.533, 19.99], [10.126, 9.138, 14.932], [6.919, 3.561, 19.908], [9.048, 1.832, 23.133], [9.904, 9.747, 16.844], [0.018, 1.836, 21.742], [2.545, 5.327, 21.544], [1.13, 7.081, 22.026], [0.696, 6.752, 16.192], [5.098, 3.98, 15.356], [0.016, 5.331, 21.74], [1.577, 2.563, 17.549], [7.261, 8.302, 16.309], [4.09, 0.871, 19.225], [4.747, 0.614, 16.241], [6.14, 8.27, 14.668], [0.525, 3.227, 14.531], [4.73, 5.026, 11.586], [3.312, 7.965, 15.212], [5.473, 6.98, 18.618], [10.026, 9.87, 12.31], [3.959, 9.932, 13.838], [7.31, 7.097, 13.934], [8.756, 8.016, 17.451], [10.319, 3.94, 18.807], [9.031, 5.195, 18.826], [7.57, 6.611, 15.638], [2.331, 6.319, 15.693], [1.074, 1.982, 15.902], [9.367, 7.548, 19.925], [7.461, 5.237, 19.622], [9.392, 2.519, 18.616], [4.564, 8.279, 13.946]]}, "run_times": ["melt and quench of 2 cells with the learned potential PET-MAD, 64 runs (166 atoms): 2,433 to 7,485 s each on 4 vCPUs (AMD EPYC, Intel Xeon).", "r²SCAN relaxation, 128 runs (166 atoms): 93 to 1,123 s each on 16 vCPUs (AMD EPYC, Intel Xeon).", "HSE06 single point, 4 runs (166 atoms): 483 to 681 s each on 16 vCPUs (AMD EPYC)."]}